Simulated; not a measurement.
{"formula": "CdTe", "space_group": "F-43m", "property": "band gap", "method": {"name": "HSE06, without phonons or spin–orbit coupling, but for the values that name the coupling", "program": "dft", "known_error": "In our tests on 150 semiconductors to which it gave 1 to 4 eV, HSE06 missed the measured gap by 0.3 eV on average, and was up to about 1 eV too narrow in ionic ones."}, "notes": ["The change that spin–orbit coupling makes to the gap is from HSE06 made self-consistent with it.", "In our tests on 16 gaps under 4 eV, HSE06 with the coupling was 0.2 eV narrower than measured on average, and it can be 1 eV narrower in an ionic crystal."], "structure": {"cell": {"a": 6.52}, "sites": [["Cd", "4a", 0, 0, 0], ["Te", "4c", 0.25, 0.25, 0.25]], "relaxed_in": "r²SCAN+rVV10", "starting_structure": "a measured one from the Crystallography Open Database"}, "values": {"band_gap_eV": 1.57, "gap_type": "direct", "valence_top_at": "Γ", "conduction_bottom_at": "Γ", "least_direct_gap_eV": 1.57, "band_gap_with_spin_orbit_eV": 1.27, "least_direct_gap_with_spin_orbit_eV": 1.27}, "measured": ["The measured band gap is 1.61 eV, at 4.5 K, by photoluminescence, on a film, taken here to be of the form with space group F-43m (Kosyak et al., Journal of Alloys and Compounds, 2016).", "A measured gap includes the effects of vibrations and of spin–orbit coupling, which usually narrow it, and an optical one is lower again by the exciton's binding. Where the gap is indirect, a value that isn't said to be direct or indirect may be the lowest direct gap.", "Measured: band gap 1.44 eV (298 K).", "Measured: band gap 1.49 eV (300 K).", "Measured: band gap 1.5 eV (zinc blende).", "Measured: band gap 1.5 eV (sphalerite, at Γ).", "Measured: band gap 1.44 eV (β, 300 K)."], "ground_state": {"method": "r²SCAN+rVV10", "program": "dft", "energy_above_hull_meV_per_atom": 0, "band_gap_eV": 1.17, "band_gap_with_spin_orbit_eV": 0.91, "magnetic_order": "none"}, "run_times": {"this_property": ["HSE06 single point, 2 runs (2 atoms): 4 s (4×4×4 k-mesh) and 14 s (6×6×6 k-mesh) on 16 vCPUs.", "HSE06+SOC single point (2 atoms, 4×4×4 k-mesh): 15 s on 16 vCPUs (AMD EPYC).", "Together these used 8.8 vCPU-minutes."]}}